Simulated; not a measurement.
{"formula": "CaY2InO", "space_group": "P4/mmm", "property": "optical response and colour of a metal", "method": {"name": "r²SCAN", "program": "dft", "known_error": "In our tests on 21 metals, its reflectance near 633 nm missed the measured one by 4 percentage points in the median, but by 19 to 28 in copper, TiN and AuAl₂, and in an earlier test by 38 in VN."}, "notes": ["The spectrum is that of independent particles, without local fields or spin–orbit coupling. The free electrons' damping isn't calculated, but taken as 0.1 eV. The transitions between bands are smeared by 0.1 eV, and their lifetimes, which would smooth peaks and dips, are left out.", "A reflectance is a flat surface's at normal incidence, and the colour is that of its mirror reflection in daylight. They and ε are means over polarisations. The film is free-standing and has that mean ε, and the sunlight is AM1.5G. The sphere is far smaller than the wavelength, and a value for a range is a mean over photon energy.", "The lowest plasmon is taken as the first energy at which ε₁ rises through zero with an ε₂ under 2, or under 5 if that zero is sharp. The strongest peak of energy loss can lie far higher."], "structure": {"cell": {"a": 4.788, "c": 4.788}, "sites": [["Ca", "1a", 0, 0, 0], ["Y", "2e", 0, 0.5, 0.5], ["In", "1c", 0.5, 0.5, 0], ["O", "1b", 0, 0, 0.5]], "relaxed_in": "r²SCAN", "starting_structure": "a calculated one from the Alexandria database"}, "values": {"unscreened_plasma_energy_of_free_electrons_eV": 2.97, "least_unscreened_plasma_energy_over_polarisations_eV": 2.41, "polarisation_of_plasmon_and_onset": "across c", "lowest_plasmon_eV": 0.69, "interband_onset_eV": null, "width_of_clear_window_above_plasmon_eV": 0.12, "reflectance_percent": {"450 nm": 47, "550 nm": 55, "633 nm": 53, "650 nm": 53}, "permittivity_at_633_nm": {"ε1": 2.4, "ε2": 22}, "interband_ε2": {"0.5 eV": 1.5, "0.75 eV": 0.87, "1 eV": 10, "1.25 eV": 23, "1.5 eV": 25, "2 eV": 21, "3 eV": 9.2, "5 eV": 6.0}, "colour_CIELAB": {"L*": 79, "a*": -4, "b*": 6, "C*": 7}, "sunlight_absorbed_by_an_opaque_piece_percent": 50, "daylight_through_a_10_nm_film_percent": 25, "width_of_hyperbolic_range_eV": 0.07, "absorption_of_a_small_sphere_in_water_um2_per_um3": {"400 to 700 nm": 20, "700 to 1350 nm": 3.9}, "mean_interband_ε2_from_800_to_2500_nm": 12}, "ground_state": {"method": "r²SCAN", "program": "dft", "energy_above_hull_meV_per_atom": 15, "magnetic_order": "none"}, "notes_on_the_results": {"notes": ["The free electrons' plasma energy is 2.97 eV (3.2 across c and 2.4 along c). The plasmon is given for light polarised across c, where the crystal conducts best. With the transitions between bands, the lowest plasmon lies at 0.69 eV, where that polarisation's ε₁ rises through zero and ε₂, with the free electrons' part, is 3.8. With such a loss a zero counts only if its width is under a fifth of its energy, and this one's width is 0.09 eV, which depends on the assumed damping. By axis, the lowest plasmons are: 0.69 eV across c and none under 8 eV (a zero at 0.51 eV is too damped) along c.", "Up to 8 eV, the mean ε₂ of the transitions between bands has local peaks of 26 at 1.6 eV and 4.1 at 6.9 eV. For light polarised across c, the ε₂ of the transitions between bands is already over 1 at 0.3 eV, the lowest energy that is looked at, so no onset is given. But it falls under 1 higher up. Counting only energies below 5 eV, it stays there longest from 0.60 eV, and that stretch ends at 0.81 eV. It stays under 1 from the plasmon up to 0.81 eV, which is a clear window of 0.12 eV.", "Between 0.5 and 5 eV, a small sphere of it in water absorbs with its most prominent peak at 0.65 eV, where its cross-section for each volume is 11 μm² per μm³ and ε is −3.2 + 4.4i for the polarisation that absorbs most. By 5 eV that cross-section has risen further, to 61. The sphere's plasmon needs ε₁ near −3.5 and a small ε₂.", "From 0.56 eV to 0.63 eV the crystal is hyperbolic: ε₁ is negative for one polarisation and positive for another, and in both larger in size than ε₂. The loss matters least at 0.58 eV, where ε is −10 + 6.2i across c and 6.4 + 3.6i along c. Its lower end is set by the positive ε₁, and just beyond it ε is 3.9 + 4.2i along c. Its upper end is set by the negative ε₁, and just beyond it ε is −4.2 + 4.6i across c."]}, "run_times": {"this_property": ["r²SCAN single point with independent-particle optics (5 atoms, 588 k-points, 294-point k-mesh for the optics, 74 bands, k·p interpolation between the k-points): 31 s on 4 vCPUs (AMD EPYC)."]}}